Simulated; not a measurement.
{"formula": "K5UBr8", "space_group": "I-4", "property": "relaxed structure and formation energy", "method": {"name": "r²SCAN+U (U = 1 eV on uranium)", "program": "dft", "known_error": "On oxides and halides of Ce and uranium in our tests, it missed measured formation enthalpies by 0.04 eV per atom on average."}, "notes": ["A learned potential took the relaxation's first steps, and DFT finished it. No distortion of lower symmetry was looked for, except any that an order of spins or orbitals brings, so the crystal may be unstable against one.", "The values with spin–orbit coupling rest on a further run, with no atom moved and the spins started along c. All the others leave it out.", "The hull is built from a list of measured and predicted phases of these elements, in the same method. Most of those were relaxed by a learned potential and then loosely by DFT, which in a few left the potential's cell as it was.", "The energies of the metals with a U, and of O₂, F₂ and Cl₂, each have a shift that is fitted to measured formation enthalpies.", "A label such as K1 counts that element's sites, in the structure's order.", "The formation energy is relative to bcc K, uranium's fitted energy and solid Br₂.", "Our list of phases has no other structure of this formula, so none was compared.", "The moments on uranium are the spins alone, without the orbital moment, which opposes the spin and is usually as large or larger. The real moments on uranium, and their order, may be quite different, or they may vanish.", "Uranium has no stable isotope, so this crystal is radioactive.", "The formation energy isn't corrected for spin–orbit coupling.", "In our tests on UO₂, CeO₂ and CeF₃, the gap in r²SCAN+U was about 1 to 3 eV too narrow (against the measured gaps in Chen and Kaltsoyannis, J. Phys. Chem. C 126, 11426, 2022; Lukens et al., Chemical Science, 2023; and Itoh et al., Journal of Luminescence, 2009).", "r²SCAN+U can choose the wrong magnetic order, or give one to a crystal that really has none."], "caution": "Some of these results are doubtful; see the notes after them.", "values": {"formation_energy_eV_per_atom": -1.935, "energy_above_hull_meV_per_atom": 29, "band_gap_eV": 2.45, "gap_is_direct": true, "least_direct_gap_eV": 2.45, "density_g_per_cm3": 3.91, "volume_Å3_per_atom": 32.53, "magnetic_order": "ferromagnetic", "kind_of_order_is_decided_in_this_method": false, "net_moment_μB_per_formula_unit": 3.0, "band_gap_with_spin_orbit_eV": 2.35, "dimensions_of_bonding": 3, "is_polar": false, "nearest_neighbours_Å": {"U–Br": 3.03, "K–Br": 3.23}, "neighbours": {"K1": "8 Br (4 at 3.26 and 4 at 3.69 Å)", "K2": "8 Br at 3.23 to 3.62 Å", "U": "8 Br (4 at 3.03 and 4 at 3.22 Å)", "Br1": "1 U at 3.22 Å and 5 K at 3.24 to 3.55 Å", "Br2": "1 U at 3.03 Å and 5 K at 3.23 to 3.69 Å"}, "lowest_mixture_of_other_formulas": [{"formula": "K2UBr5", "space_group": "Pnma", "share_of_atoms": 0.571, "formation_energy_eV_per_atom": -1.945, "structure_is_from": "the Materials Project"}, {"formula": "KBr", "space_group": "Fm-3m", "share_of_atoms": 0.429, "formation_energy_eV_per_atom": -1.988, "structure_is_from": "the Materials Project"}], "energy_above_that_mixture_meV_per_atom": 29}, "structure": {"cell": {"a": 9.678, "c": 9.723}, "sites": [["K", "2a", 0, 0, 0], ["K", "8g", 0.1193, 0.2541, 0.6392], ["U", "2c", 0, 0.5, 0.25], ["Br", "8g", 0.065, 0.3293, 0.9733], ["Br", "8g", 0.069, 0.2021, 0.3145]], "relaxed_in": "r²SCAN+U (U = 1 eV on uranium)", "before_relaxation": {"source": "a calculated one from the Alexandria database", "space_group": "I-4", "cell": {"a": 9.811, "c": 9.815}, "sites": [["K", "2a", 0, 0, 0], ["K", "8g", 0.1233, 0.2557, 0.6387], ["U", "2c", 0, 0.5, 0.25], ["Br", "8g", 0.064, 0.3299, 0.9745], ["Br", "8g", 0.0661, 0.2078, 0.315]]}}, "notes_on_the_results": {"notes": ["The magnetic order is undecided, since the lowest states are too close to rank with confidence. The spins lie 8.4 Å or more apart and hardly couple, so they would be paramagnetic at all but the lowest temperatures.", "An order of the f orbitals strains the crystal by up to 0.2% and shifts atoms by up to 0.03 Å, which is averaged out in the structure that is given. Before that averaging, U has 8 Br at 3.02 to 3.25 Å.", "Occupations of the f shells' natural orbitals, out of 1 for each spin, with U = 1 eV on uranium: U, majority 1.00 × 2, 0.99, 0.03, 0.02 × 3 and minority 0.03, 0.02 × 2, 0.01 × 4. These 5f orbitals are found without spin–orbit coupling, which would mix them, so the real states are combinations of them.", "The electrons with a U may settle in several states, and this is the lowest that a search found in this cell. The orbitals with a U have less symmetry than the starting structure, and the atoms were free to follow.", "The band gap is direct, at Γ. Both edges of the gap belong to the majority spin."]}, "run_times": {"relaxation_and_ground_state": ["The learned potential PET-OMat, first guess at the structure, which DFT may not use (14 atoms): 8 s on 4 vCPUs (Intel Xeon).", "r²SCAN+U single point, 16 runs: from 15 s (14 atoms, 16 k-points, light settings) to 9.7 min (14 atoms, 3×3×3 k-mesh, spin-polarised) on 4 vCPUs (Intel Xeon), summing to 49 min.", "r²SCAN+U single point, 4 runs (28 atoms, spin-polarised): from 10 s (9 k-points, light settings) to 6.4 min (48 k-points) on 16 vCPUs, summing to 7.1 min.", "r²SCAN+U search for the lowest filling of the orbitals, 3 runs (14 atoms, 2×2×2 k-mesh, spin-polarised, light settings): 2.5 to 6.3 min each on 4 vCPUs (Intel Xeon), summing to 14 min.", "r²SCAN+U relaxation, 5 runs (14 atoms, spin-polarised): from 87 s (3×3×3 k-mesh, 2 steps) to 8.5 min (105 k-points, 2 steps) on 16 vCPUs (Intel Xeon), summing to 27 min.", "r²SCAN+U single point with band energies, 3 runs (14 atoms, spin-polarised): from 24 s (16 k-points, bands at 13 k-points) to 3.4 min (96 k-points, bands at 18 k-points) on 16 vCPUs, summing to 6.2 min.", "r²SCAN+U+SOC single point with band energies (14 atoms, 16 k-points, bands at 13 k-points): 2.8 min on 16 vCPUs (Intel Xeon).", "Together these used 16 vCPU-hours."]}}